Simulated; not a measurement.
{"formula": "Ba2ScAlS5", "space_group": "Cmc2_1", "property": "Bader charges", "method": {"name": "r²SCAN+rVV10, with Bader's analysis of the density", "program": "our DFT code", "known_error": "In our tests on over 100 crystals, our DFT code's and VASP's mean charges of an element differed by 0.01 e in the median, and by about 0.3 e at most, in perchlorates, where our DFT code's match a calculation with all the electrons."}, "notes": ["Sites are numbered by element in the order of the structure's list, and are given only where an element's atoms differ by 0.05 e or more.", "A Bader charge is not an oxidation state: in a salt it's usually smaller, and in an alloy it also counts how the atoms share the space.", "Our own script averages the atoms' charges, and gives any maximum of the density on a bond between two like atoms of a non-metal or metalloid to those atoms.", "The remaining notes are on the crystal's structure and ground state.", "The gap in r²SCAN+rVV10 is typically 20 to 30% too narrow, by our tests."], "structure": {"cell": {"a": 3.941, "b": 17.802, "c": 12.74}, "sites": [["Ba", "4a", 0, 0.119, 0], ["Ba", "4a", 0, 0.1318, 0.3665], ["Sc", "4a", 0, 0.2084, 0.6605], ["Al", "4a", 0, 0.438, 0.2506], ["S", "4a", 0, 0.0507, 0.654], ["S", "4a", 0, 0.2945, 0.0309], ["S", "4a", 0, 0.3148, 0.3021], ["S", "4a", 0, 0.3452, 0.6802], ["S", "4a", 0, 0.4995, 0.4004]], "relaxed_in": "r²SCAN+rVV10", "starting_structure": "a calculated one from the Alexandria database"}, "values": {"mean_charges_e": {"Ba": 1.48, "Sc": 1.87, "Al": 2.33, "S": -1.43}, "charges_of_unlike_sites_e": {"S1": -1.54, "S2": -1.33, "S3": -1.49, "S4": -1.33, "S5": -1.49}, "mean_basin_volumes_Å3": {"Ba": 25.5, "Sc": 10.4, "Al": 5.4, "S": 31.3}}, "ground_state": {"method": "r²SCAN+rVV10", "program": "our DFT code", "energy_above_hull_meV_per_atom": 21, "magnetic_order": "none"}, "run_times": {"this_property": ["Our DFT code, r²SCAN+rVV10 single point with Bader charges (18 atoms, 120 k-points): 16 s on 16 vCPUs (AMD EPYC)."]}}